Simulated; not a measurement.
{"film": "MoSi2", "face": "tetragonal MoSi₂(112)", "precursor": "MoF5", "co_reactants": ["SiH4", "H2"], "about": "A calculated cycle of thermal atomic layer deposition (ALD), in growth on one face of the film itself, so it says nothing of nucleation on another material. Its values are calculated, and use a measurement only where they say so. The precursor and the process may never have been tried, and volatility wasn't calculated. * marks an adsorbed species, (g) a gas and (s) a solid. Formulas show which atoms are joined, and no multiple bonds.", "caveat": "In rev-vdW-DF2's tests of this slab with Cl, CO and an adatom, a finer k-mesh than the energies' moved an energy of adsorption by up to 0.02 eV (1.8%), a wider cell (where the site was the same) by 0.03 eV (2.3%), and more held layers by 0.09 eV (7.4%), where the percentages are of those energies' mean size. Its outer atoms shift off their symmetric places, in patterns that lie within 0.02 eV a cell of one another. The film is taken to be this form of the crystal, though it may grow in another, or be amorphous.", "series": ["Thermal ALD on tetragonal MoSi₂(112) with SiH4 and then H2, in which the metal's precursor changes", "Thermal ALD on tetragonal MoSi₂(112) from MoF5, in which the co-reactant changes", "Thermal ALD from MoF5 and SiH4 and then H2, in which the film or its face changes"], "conditions": "MoF5 at 10 Pa for 2 s, then SiH4 at 100 Pa for 10 s, then H2 at 100 Pa for 10 s, each followed by 5 s in vacuum. Single MoF5 units are in equilibrium with larger molecules, which are taken to land as such units with no barrier.", "method": {"slab": "The slab was cut from the crystal at rev-vdW-DF2's lattice (a = 3.215, c = 7.867 Å), and is 8.3 Å thick, with its lowest 57% of atoms held and Si outermost. In rev-vdW-DF2 it had the lowest surface energy of 19 endings of 9 low-index faces that aren't polar, each in its smallest cell, at chemical potentials midway between those of the film's equilibria with its two neighbouring solids.", "dft": "Plane-wave PAW DFT in our DFT code. Each adsorbed fragment and each step was calculated alone on a slab about 11 to 14 Å wide. Learned potentials proposed poses and paths, and rev-vdW-DF2 gave the structures and the adsorbates' harmonic vibrations. r²SCAN+rVV10, optB88-vdW and RPBE are single points on those. optB88-vdW is close kin to rev-vdW-DF2, so their agreement shows little. RPBE has no dispersion, and can leave a molecule unbound on those structures, which acts as a false barrier to its landing, so its kinetics means little for bulky precursors.", "network": "The steps were listed by rule: the loss of each ligand, the scissions of small fragments, chosen transfers of H and of ligands, and the ways to volatile products. A step outside that list may be faster. A metal complex or silane that any of our cycles doses is taken only in the pose in which it lands, even where a step makes it on the face. Some have a form that is lower by 0.2 to about 2 eV, so such a step can be far too slow.", "rates": "Harmonic transition-state theory, on the adsorbates' own modes less a saddle's lowest, with those under 50 cm⁻¹ raised to that, and ideal gases with their full entropy. There's no tunnelling, and equivalent paths count once. Diffusion and a molecule's landing in its adsorbed state are assumed to have no barrier. An atom joins or leaves a solid, with no barrier, as a bare adatom. On a flat face a lone one usually lies well above the solid, so the last ligand may leave more easily at a real step or island. A metal atom can also do so with one of the face's O, as at a kink, and in a further run with one halogen. Either can give etching, which may or may not be real. Where DFT's layers of a compound film's own elements, or of Al or Zn, gather into islands, atoms also pass straight between those and the solids, which can speed etching as well as growth, though a step's values are a lone adatom's. Other atoms first have to leave theirs.", "simulation": "Our own mean-field rate equations, with 15 sites a nm² and nothing fitted to measurements, ran from the clean face for up to 100 cycles. Residues can go on building up for thousands, so even a growth that isn't marked as still changing may later fall, or stop. By-products never return, one with a metal, Si or B but no C or H leaves no faster than its vapour pressure in that functional allows (where it isn't also a reactant, and the calculated solids and 100 Pa of O2 can make it up; RPBE's is often many powers of ten above the others', and can give false etching), and the face keeps its structure. In a cycle, residues stay on top and block the face, and a solid that their chemical potentials favour is only noted. The precursor was also run by itself, on the steps that all its cycles on this face share, and once more with its metal's carbides, nitrides, oxides and phosphides free to grow and one atomic layer of the film within reach. Any carbon of its own can also become graphite, with no barrier, in a third such run, and in no other. In those three its own O, and its N except on a nitride, are crowded as its other fragments are. No other solid has a surface of its own, so the model can miss the growth of an oxide that ends a real window. The cycles ended sooner only where they repeated exactly, or were very slow to integrate. Any others are marked as still changing if their deposit varied by over 5% plus 0.005 atoms a nm² in the last 30, unless they swing. A swing's mean can depend on the time steps. The metal and each calculated compound of the film's two elements can grow, with no barrier to nucleation or to mixing, though a bare metal atom reaches a compound only through its pure solid, and one atomic layer of the earlier film can react in each cycle, or in the whole of a reactant's run by itself. Many windows rest on that depth. Si or B that nothing takes up stays adsorbed, so its dose limits itself by assumption. Bare foreign adatoms that are under 1e-20 a site name no solid, unless the face also holds islands of them, or bare carbon chains.", "crowding": "A fragment's binding weakens as in DFT's layers of it, or of one with the same two or more atoms other than H, and steeply beyond the densest, which a small cell can make too sharp for a large ligand. Any other, and NH3, is raised by the layer's spreading pressure times its van der Waals footprint, and if it's volatile by at most its binding. Any attraction in DFT's layers is left out, unless single atoms gather into islands. A gas with a calculated vapour pressure counts as volatile above 1e-4 Pa, a sharp switch that can itself start or stop the growth. Only this cycle's own layers lend their curves, so another cycle on this face may crowd the same fragment differently. A molecule that may lie on top of the layer takes almost no room, so one that evaporates slowly can pile up past a layer. A metal complex's saddle is raised as its reactants are, and any other by the mean of its two sides. There are no hydrogen bonds between unlike species, so NH3 and H2O are hindered too much. In 5678 of our rev-vdW-DF2 calculations of a fragment or a saddle in a layer of another, made after this rule was chosen, the mean rise was 0.52 eV, and 0.80 eV by this rule, whose mean error was 0.50 eV (77% of the rises' mean size). 40% of those layers were of O, CO, Cl or F, and 75% on pure metals. A full layer can jam, since a step's products need their whole size in it, which can give a false lack of growth. Growth can be very sensitive to those sizes: making one residue 7% smaller cut one cycle's a hundredfold, and giving fragments that differ only in H their own sizes, in place of one, moved some onsets by over 200 K, in several functionals alike. The model also assumes that H crowds only H, that bare metal atoms crowd only each other, that a co-reactant's own O, N, halogen, Si, B, Al or Zn species crowd only each other (but for O beside a halide or oxide precursor), and that all the rest crowd each other. In DFT's layers those groups do crowd each other. The assumption stands in for a real layer's defects and for reactions on top of it, so the groups' amounts can add up to more than a real face holds. One further run has a single group."}, "checks_against_measurements": ["This model missed our pass mark against published processes (70% of each outcome right, and temperatures within 50 K, better than guessing their median and 75% in order). So did an earlier version, whose cases guided its changes. It ran at its own doses, on flat faces, and is fitted to no case, but wasn't built blind to any. Growth counted, self-limited or not, at any temperature that the paper tried, unless one foreign solid stayed favoured. The figures are rev-vdW-DF2's. Its new cases are too few for a pass. Of 6 processes that grew the metal, it grew it in 3, but all of those are just old cases with one more dose. In 6 that grew an oxide or a nitride, it grew no metal, but nothing else either. For 7 precursors, its temperatures of decomposition were a mean 219 K from the published ones (42% of the absolute temperature; +162 K with its sign), or 120 K (23%; +40 K) if their carbon can become graphite, against 85 K for guessing their median. Many of the published ones are only upper bounds, and one is disputed. On the old cases, which are no test of the changes, it grew the metal in 19 of the 24 that did (RPBE in 4, and rev-vdW-DF2 in 2 if every adsorbate crowds every other), and wrongly in 3 of the 11 that didn't. It was off by 78 K (16%; +58 K) in 18 lowest reported temperatures of growth, against 47 K for guessing, and by 267 K (50%; +255 K) in 8 of decomposition, or 126 K (24%; +37 K) with graphite, against 86 K. Temperatures outside 50 to 650 °C count as those ends, and without graphite 9 of the 15 precursors didn't decompose below 650 °C. Most of the processes that grew the metal burn the ligands of Ru, Rh or Ir, and none confirms the model's growth from a chloride, or of a silicide or an aluminide.", "Against the tabulated enthalpies of 26 whole reactions of 12 precursors (halides, carbonyls and RuO₄), for each molecule of precursor, the mean absolute error was 1.57 eV (47% of the mean size) in rev-vdW-DF2, 1.59 (47%) in r²SCAN+rVV10, 1.94 (57%) in optB88-vdW and 1.76 (52%) in RPBE. Every one was too far uphill in every method, so the methods' spread doesn't show this error. VASP repeated three of them in all but RPBE, and was a further 0.05 to 0.36 eV uphill (2% to 13% of the error). In rev-vdW-DF2, 93 differences between them of over 0.3 eV (5.1 on average) were 15% off, and 95% had the right sign. So rev-vdW-DF2 missed our pass mark (0.5 eV and 15%). For 3 that burn two precursors' ligands, the mean absolute error was 5.53 eV (8.9% of the mean size) in rev-vdW-DF2, 4.46 (7.1%) in r²SCAN+rVV10, 5.67 (9.1%) in optB88-vdW and 4.88 (7.8%) in RPBE. So rev-vdW-DF2 missed our pass mark (the same).", "Against 15 barriers of small molecules on Ru, Rh, Ir and NiAl, derived from measurements (three are those of functionals that match molecular beams, one of them RPBE), the mean absolute error was 0.41 eV (46% of the mean size) in rev-vdW-DF2, 0.50 (55%) in r²SCAN+rVV10, 0.35 (39%) in optB88-vdW and 0.16 (18%) in RPBE. On average rev-vdW-DF2 put the 7 from the gas 0.56 eV (77%) too low, the 5 splittings on the surface 0.29 eV (31%) too low and the 3 recombinations 0.28 eV (22%) too high. In rev-vdW-DF2, 29 differences between them of over 0.2 eV (0.87 on average) were 58% off, and 86% had the right sign. So rev-vdW-DF2 missed our pass mark (0.2 eV and 25%, with differences under 50% off and 85% right in sign). RPBE met it. Trends between faces are barely tested. No measured case had a halogen, a precursor or a large ligand, or was on Mo or a silicide.", "Against 9 binding energies of H, O and small molecules on Ru, Rh and Ir, derived from measurements, the mean absolute error was 0.33 eV (29% of the mean size) in rev-vdW-DF2, 0.49 (43%) in r²SCAN+rVV10, 0.33 (29%) in optB88-vdW and 0.29 (25%) in RPBE. In rev-vdW-DF2, all of them were too strong. RPBE's error is mostly that of NH₃ and two alkanes, which it binds too weakly or not at all. In rev-vdW-DF2, 7 differences between them of over 0.2 eV (0.61 on average) were 25% off, and 100% had the right sign. So rev-vdW-DF2 missed our pass mark (0.2 eV and 25%, with differences under 50% off and 85% right in sign). Trends between faces are barely tested. No measured case had a halogen, a precursor or a large ligand, or was on Mo or a compound."], "this_network": {"fragments": 27, "steps": {"with a saddle": 31, "with no saddle on their lowest proposed path": 3, "with an estimated top": 2, "dropped, since a fragment of theirs falls apart by itself": 1}, "layers": 7}, "how_steps_are_given": "Each functional's list is the reaction energy and the barrier (electronic, in eV), and log10 of the rate constant per second at 200, 300 and 400 °C. All are for the bare face, and count from reactants that lie apart, so crowding changes them. A rate is the constant times each reactant's coverage, and a landing's is for one site at its dose's pressure. The bonds and the prefactor are rev-vdW-DF2's, and the prefactor goes with the electronic barrier at 300 °C. The lists of fastest steps rank only scissions, chosen transfers and desorption, and not additions or most other reverse steps, which may be faster.", "cycle": {"simulation": "rev-vdW-DF2's at 50 °C", "outcome": "unlimited growth, off the film's composition", "its last cycle's balance for each Mo atom, to two figures, without traces but with side reactions, which an endless supply of gas can make huge": "1.1 [MoF5]2(g) + 3.7 MoF5(g) → Mo(s) + 5 MoF6(g)", "doubt": "For its gases to leave at 50 °C, the model's crowding has to weaken their binding: MoF6's by at least 1.4 eV. On a real face they may stay, or react in another way.", "route": "One closed route along that cycle's net flows, for one unit of Mo. Others run beside it, so its net reaction needn't be the balance. On balance this route takes up no SiH4 and H2.", "net": {"reaction": "3 [MoF5]2(g) → Mo(s) + 5 MoF6(g)", "electronic energy, and free energy at 200, 300 and 400 °C with each gas at 1 bar, in eV": {"rev-vdW-DF2": [-0.24, -1.09, -1.23, -1.37], "r²SCAN+rVV10": [1.46, 0.62, 0.47, 0.33], "optB88-vdW": [0.3, -0.54, -0.69, -0.83], "RPBE": [-0.28, -1.12, -1.27, -1.41]}, "agreement": "The functionals disagree on the sign at 300 °C, where they differ by up to 1.74 eV, or 190% of its mean size.", "by_other_methods": {"about": "Enthalpy at 298 K, partly from measurement. The gases and the solid's free atoms are in each method, in Gaussians, with rev-vdW-DF2's vibrations. The atoms condense by their elements' measured enthalpies of sublimation (CRC Handbook, 2000), and a compound forms from its elements in rev-vdW-DF2. It has no spin–orbit coupling, whose lowering of a heavy atom would put deposition further downhill. No rate or simulation uses it. Against the tabulated enthalpies of 12 reductions of gaseous halides and oxides by H₂, the mean absolute error was 0.46 eV (20% of the mean size) in ωB97M-V, 0.55 (23%) in ωB97M(2) and 0.35 (15%) in CCSD(T). So ωB97M-V missed our pass mark (0.5 eV and 15%). On the 26 reactions by which the slabs' methods were checked, the mean absolute error was 0.72 eV (21% of the mean size) in ωB97M-V, 0.85 (25%) in ωB97M(2) and 0.32 (9.4%) in CCSD(T). On the 3 that burn ligands, the mean absolute error was 1.68 eV (2.7% of the mean size) in ωB97M-V, 1.68 (2.7%) in ωB97M(2) and 0.32 (2.1%) in CCSD(T) (on the 1 that gave a value). No scored case had Rh or Ir.", "enthalpy_at_25_°C_eV": {"CCSD(T)": 2.92, "ωB97M-V": 3.06, "ωB97M(2)": 2.49}}}, "doses": [{"dose": "MoF5", "sum": "3 [MoF5]2(g) → Mo(s) + 5 MoF6(g)", "steps": [{"step": "[MoF5]2(g) → 2 MoF5*", "times": "3", "rev-vdW-DF2": [-4.43, 0.0, 0.2, -1.7, -3.0], "r²SCAN+rVV10": [-5.47, 0.0, 2.9, 0.8, -0.9], "optB88-vdW": [-4.58, 0.0, 1.1, -0.9, -2.3], "RPBE": [-3.0, 0.0, -6.3, -7.0, -7.5]}, {"step": "MoF5* → MoF4* + F*", "note": "In DFT further bonds parted beyond its top.", "rev-vdW-DF2": [-0.96, 0.16, 10.9, 11.2, 11.4], "r²SCAN+rVV10": [-0.97, 0.27, 9.8, 10.3, 10.6], "optB88-vdW": [-0.94, 0.16, 10.9, 11.2, 11.4], "RPBE": [-1.08, 0.19, 10.5, 10.9, 11.1], "bonds_at_the_saddle": "Mo–F 2.96 Å", "log10_prefactor": 12.6}, {"step": "MoF4* → MoF3* + F*", "rev-vdW-DF2": [-1.14, 0.09, 11.4, 11.6, 11.7], "r²SCAN+rVV10": [-0.86, 0.23, 9.9, 10.3, 10.6], "optB88-vdW": [-1.03, 0.1, 11.3, 11.5, 11.6], "RPBE": [-1.03, 0.24, 9.8, 10.3, 10.6], "bonds_at_the_saddle": "Mo–F 2.27 Å", "log10_prefactor": 12.3}, {"step": "MoF3* → MoF2* + F*", "note": "In DFT further bonds parted beyond its top.", "rev-vdW-DF2": [-0.35, 0.06, 12.3, 12.5, 12.5], "r²SCAN+rVV10": [-0.31, 0.1, 12.0, 12.1, 12.3], "optB88-vdW": [-0.5, 0.04, 12.5, 12.6, 12.7], "RPBE": [-0.39, 0.02, 12.8, 12.8, 12.8], "bonds_at_the_saddle": "Mo–F 2.65 Å", "log10_prefactor": 13.0}, {"step": "MoF2* → MoF* + F*", "note": "Its lowest proposed path had no saddle. Any further barrier is the height of a pose on that path over the lowest one.", "rev-vdW-DF2": [-2.16, 0.0, 13.0, 13.1, 13.1], "r²SCAN+rVV10": [-2.35, 0.0, 13.0, 13.1, 13.1], "optB88-vdW": [-2.0, 0.0, 13.0, 13.1, 13.1], "RPBE": [-2.42, 0.0, 13.0, 13.1, 13.1], "log10_prefactor": 13.1}, {"step": "MoF* → Mo* + F*", "rev-vdW-DF2": [0.08, 0.64, 5.5, 6.7, 7.5], "r²SCAN+rVV10": [0.02, 0.63, 5.7, 6.8, 7.6], "optB88-vdW": [0.08, 0.65, 5.4, 6.6, 7.4], "RPBE": [0.11, 0.72, 4.7, 6.0, 6.9], "bonds_at_the_saddle": "Mo–F 2.05 Å", "log10_prefactor": 12.3}, {"step": "MoF5* + F* → MoF6*", "times": "5", "rev-vdW-DF2": [1.19, -2.5, 0.3, 2.4], "r²SCAN+rVV10": [1.44, 1.87, -6.2, -2.7, -0.2], "optB88-vdW": [1.14, 1.49, -2.1, 0.6, 2.6], "RPBE": [0.88, 1.28, 0.1, 2.5, 4.2], "bonds_at_the_saddle": "Mo–F 3.31 Å", "log10_prefactor": 13.8}, {"step": "MoF6* → MoF6(g)", "times": "5", "rev-vdW-DF2": [2.46, 2.46, -10.7, -6.3, -3.2], "r²SCAN+rVV10": [3.16, 3.16, -18.1, -12.4, -8.4], "optB88-vdW": [2.69, 2.69, -13.1, -8.3, -4.9], "RPBE": [1.92, 1.92, -4.9, -1.5, 0.8], "log10_prefactor": 15.3}, {"step": "Mo* → Mo(s)", "reaction_energy_eV": {"rev-vdW-DF2": -0.7, "r²SCAN+rVV10": -0.64, "optB88-vdW": -0.71, "RPBE": -0.48}}]}]}, "competing_reactions": {"fastest_steps_of_each_reactant_and_ligand": {"MoF5*": [{"step": "MoF5* → MoF4* + F*", "values": "as above"}, {"step": "MoF5* + Si* → MoF4* + SiF*", "note": "In DFT further bonds parted beyond its top.", "rev-vdW-DF2": [-0.33, 7.4, 8.5, 9.2], "r²SCAN+rVV10": [-0.37, 0.97, 3.0, 4.8, 6.1], "optB88-vdW": [-0.29, 0.57, 7.3, 8.3, 9.1], "RPBE": [-0.42, 0.65, 6.4, 7.6, 8.5], "bonds_at_the_saddle": "Mo–F 2.06 Å, F–Si 2.10 Å", "log10_prefactor": 13.3}, {"step": "MoF5* + SiH3* → MoF4* + SiH3F*", "note": "Its lowest proposed path had no saddle. Any further barrier is the height of a pose on that path over the lowest one. In DFT further bonds parted beyond its top.", "rev-vdW-DF2": [0.16, 0.47, 6.8, 7.6, 8.2], "r²SCAN+rVV10": [0.3, 0.84, 2.8, 4.3, 5.4], "optB88-vdW": [0.18, 0.62, 5.1, 6.3, 7.0], "RPBE": [0.08, 0.67, 4.6, 5.8, 6.7], "log10_prefactor": 11.7}, {"step": "MoF5* → MoF5(g)", "rev-vdW-DF2": [2.75, 2.75, -10.2, -5.3, -1.9], "r²SCAN+rVV10": [3.41, 3.41, -17.3, -11.1, -6.8], "optB88-vdW": [2.87, 2.87, -11.5, -6.4, -2.8], "RPBE": [1.73, 1.73, 0.6, 3.7, 5.8], "log10_prefactor": 18.9}], "SiH4*": [{"step": "SiH4* → SiH4(g)", "rev-vdW-DF2": [0.23, 0.23, 11.5, 11.7, 11.8], "r²SCAN+rVV10": [0.22, 0.22, 11.5, 11.8, 11.9], "optB88-vdW": [0.28, 0.28, 11.0, 11.3, 11.5], "RPBE": [-0.1, 0.0, 13.0, 13.1, 13.1], "log10_prefactor": 13.7}, {"step": "SiH4* → SiH3* + H*", "rev-vdW-DF2": [-1.08, 0.46, 6.4, 7.2, 7.7], "r²SCAN+rVV10": [-1.25, 0.39, 7.2, 7.8, 8.3], "optB88-vdW": [-1.06, 5.5, 6.4, 7.0], "RPBE": [-1.09, 0.6, 5.0, 6.0, 6.7], "bonds_at_the_saddle": "Si–H 1.83 Å", "log10_prefactor": 11.2}, {"step": "SiH4* + F* → SiH3* + HF*", "rev-vdW-DF2": [0.9, 1.93, -8.2, -4.8, -2.4], "r²SCAN+rVV10": [0.94, 2.02, -9.2, -5.6, -3.1], "optB88-vdW": [0.99, 2.05, -9.5, -5.9, -3.3], "RPBE": [0.83, 2.05, -9.5, -5.9, -3.3], "bonds_at_the_saddle": "Si–H 1.87 Å, H–F 1.26 Å", "log10_prefactor": 12.1}], "H2*": [{"step": "H2* → H2(g)", "rev-vdW-DF2": [0.06, 0.06, 11.5, 11.4, 11.4], "r²SCAN+rVV10": [0.06, 0.06, 11.5, 11.5, 11.4], "optB88-vdW": [0.08, 0.08, 11.3, 11.3, 11.2], "RPBE": [-0.02, 0.0, 12.3, 12.1, 12.0], "log10_prefactor": 12.0}, {"step": "H2* → 2 H*", "rev-vdW-DF2": [-0.98, 0.7, 3.0, 4.2, 4.9], "r²SCAN+rVV10": [-1.19, 0.66, 3.4, 4.5, 5.2], "optB88-vdW": [-1.0, 0.76, 2.4, 3.6, 4.5], "RPBE": [-0.97, 0.78, 2.2, 3.4, 4.3], "bonds_at_the_saddle": "H–H 0.95 Å", "log10_prefactor": 10.3}, {"step": "H2* + F* → HF* + H*", "rev-vdW-DF2": [1.0, 1.67, -8.0, -5.0, -2.9], "r²SCAN+rVV10": [1.0, 1.72, -8.5, -5.4, -3.3], "optB88-vdW": [1.06, 1.75, -8.8, -5.7, -3.5], "RPBE": [0.95, 1.78, -9.2, -6.0, -3.8], "bonds_at_the_saddle": "H–H 0.99 Å, H–F 1.23 Å", "log10_prefactor": 9.7}]}, "the_precursor_alone": {"about": "One dose and purge of the precursor on the clean face at 400 °C, in rev-vdW-DF2's simulation.", "gases_given_off_less_taken_up_per_nm2": {"MoF5(g)": -7600, "MoF6(g)": 3900, "MoF4(g)": 3600, "SiF4(g)": 7.9, "MoF3(g)": 0.17}, "left_on_each_nm2": {"F*": 13}, "one_of_its_routes": "MoF5(g) → 1/2 MoF6(g) + 1/2 MoF4(g)", "steps": [{"step": "MoF5(g) → MoF5*", "rev-vdW-DF2": [-2.75, 0.0, 3.8, 3.7, 3.7], "r²SCAN+rVV10": [-3.41, 0.0, 3.6, 3.7, 3.7], "optB88-vdW": [-2.87, 0.0, 3.8, 3.7, 3.7], "RPBE": [-1.73, 0.0, 3.8, 3.7, 3.7]}, {"step": "MoF5* → MoF4* + F*", "times": "1/2", "values": "as above"}, {"step": "MoF5* + F* → MoF6*", "times": "1/2", "values": "as above"}, {"step": "MoF6* → MoF6(g)", "times": "1/2", "values": "as above"}, {"step": "MoF4* → MoF4(g)", "times": "1/2", "rev-vdW-DF2": [2.98, 2.98, -12.3, -7.0, -3.2], "r²SCAN+rVV10": [3.36, 3.36, -16.3, -10.3, -6.1], "optB88-vdW": [3.02, 3.02, -12.7, -7.3, -3.5], "RPBE": [1.91, 1.91, -0.9, 2.4, 4.8], "log10_prefactor": 19.2}]}, "by_thermodynamics": {"about": "Each reactant's most favourable overall reaction by itself or with the film, whatever its rate, among the calculated solids and this network's gases, by rev-vdW-DF2's free energy at 300 °C.", "MoF5": {"reaction": "1.321 MoSi2(s) + MoF5(g) → 0.4643 Mo5Si3(s) + 5/4 SiF4(g)", "electronic energy, and free energy at 200, 300 and 400 °C with each gas at 1 bar, in eV": {"rev-vdW-DF2": [-5.12, -5.05, -5.04, -5.03], "r²SCAN+rVV10": [-5.42, -5.34, -5.33, -5.32], "optB88-vdW": [-5.24, -5.17, -5.16, -5.15], "RPBE": [-4.7, -4.63, -4.62, -4.61]}, "agreement": "The functionals agree on the sign at 300 °C, where they differ by up to 0.71 eV, or 14% of its mean size."}, "SiH4": {"reaction": "SiH4(g) → Si(s) + 2 H2(g)", "electronic energy, and free energy at 200, 300 and 400 °C with each gas at 1 bar, in eV": {"rev-vdW-DF2": [-0.24, -0.74, -0.84, -0.94], "r²SCAN+rVV10": [-0.18, -0.69, -0.78, -0.88], "optB88-vdW": [-0.2, -0.7, -0.8, -0.9], "RPBE": [0.0, -0.51, -0.6, -0.7]}, "agreement": "The functionals agree on the sign at 300 °C, where they differ by up to 0.24 eV, or 32% of its mean size."}, "H2": "none"}, "decomposition_in_the_gas": {"method": "Single points in Gaussian bases in our DFT code, on PBE0-D3(BJ) structures, for the single steps that a search with the learned potential OrbMol-v2 found likeliest. Saddles have transition-state theory's rates, and bonds that break without one a ceiling, from rejoining at every collision. The rates are for 10 Pa of the vapour in 100 Pa of N2, and are forward ones alone, so less is lost where the products rejoin. Surfaces, chains and routes of several steps aren't counted, and can be far faster. Against 5 measured rates of silanes' and aluminium alkyls' eliminations at high pressure, the rates were off by a mean factor of 18.1 in ωB97M-V, 19.8 in PBE0-D3(BJ) and 86.0 in r²SCAN-D4. As free-energy barriers, in ωB97M-V, 8 differences between them of over 0.2 eV (0.68 on average) were 29% off, and 100% had the right sign. So ωB97M-V missed our pass mark (tenfold, with differences under 50% off and 85% right in sign). No transition metal's rate was checked, nor the slowing at low pressure. These rates aren't in the simulation.", "MoF5": {"fastest_at_400_°C": "MoF5 → MoF4 + F", "log10 of a ceiling on the calculated channels' forward rate per second at 200, 300 and 400 °C": {"ωB97M-V": [-25.5, -18.1, -12.9], "PBE0-D3(BJ)": [-25.1, -17.8, -12.7], "r²SCAN-D4": [-29.7, -21.5, -15.8], "ωB97M(2)": [-26.7, -18.9, -13.6], "CCSD(T)": [-25.3, -17.9, -12.8]}, "notes_on_the_results": {"doubts": ["The splitting of Mo2F10 or Mo3F15 isn't counted as decomposition. In ωB97M-V, 0.483% of the formula units in 10 Pa are single MoF5 at 100 °C, and 100% at 400 °C. The total lacks their reactions with each other, and the oligomers' own channels."]}}, "SiH4": {"fastest_at_400_°C": "SiH4 → SiH2 + H2", "doubts": ["This molecule is one of the check's. At 837 °C and high pressure, ωB97M-V's rate for single molecules is 7.4 times too slow."], "log10 of the calculated channels' forward rate per second at 200, 300 and 400 °C": {"ωB97M-V": [-13.9, -9.4, -6.3], "PBE0-D3(BJ)": [-14.8, -10.2, -6.9], "r²SCAN-D4": [-15.2, -10.5, -7.2], "ωB97M(2)": [-14.9, -10.2, -7.0], "CCSD(T)": [-14.4, -9.8, -6.7]}}, "H2": {"fastest_at_400_°C": "H2 → 2 H", "log10 of a ceiling on the calculated channels' forward rate per second at 200, 300 and 400 °C": {"ωB97M-V": [-39.8, -31.6, -25.8], "PBE0-D3(BJ)": [-38.0, -30.1, -24.5], "r²SCAN-D4": [-39.4, -31.3, -25.6], "ωB97M(2)": [-39.8, -31.6, -25.8], "CCSD(T)": [-40.2, -31.9, -26.1]}}}}, "simulated_growth": {"about": "Simulated every 25 °C. Growth is the metal's atoms a nm² in the last cycle, and counts from 0.15. It's unlimited, as in chemical vapour deposition, if it's over 30 or if a dose of the precursor by itself still deposits over a quarter as much after 200 to 1,900 s of it, on the shared steps, which lack any traps or routes that this cycle's add. That deposit may then still be changing, by tenfold or more. What one reactant deposits otherwise is named at about that share, and etching is a net loss of the metal. Such rates assume an endless supply of gas. Self-limited growth needn't be saturated, since the cycle may clear the residues that stop a reactant by itself. A window is where growth is self-limited, the metal's share of the deposit is within 9 at.% of the film's, the precursor doesn't go on depositing with its residues, and no foreign solid is named. One is named only if it's favoured at the end of every dose (in unlimited growth, of the precursor's), among the elements and the incomplete set of compounds, nearly all binary, that were calculated. The face also has to hold over one atom a nm² of each of its foreign elements, even if only in whole ligands, so a solid may be favoured within a window too. Of several, the one that gains most for each of its atoms is named, though another may be more stable. All four functionals put every checked deposition from a halide, a carbonyl or RuO4 too far uphill, by about half of its enthalpy's mean size, so a lack of growth, or etching, may be false even where they agree.", "doubt": "Any metal from the precursor by itself grows at this compound face's rates, though it would soon cover the face, so such growth may be false. MoF4 leaves as fast as its vapour pressure in the model allows at 100 to 175 °C in rev-vdW-DF2; 200 to 275 °C in r²SCAN+rVV10; 150 to 275 °C in optB88-vdW. That rate is an upper bound, and the pressure can be several powers of ten off, so any etching, onset or end of growth there is unsure. Growth counts as self-limited at 525 to 650 °C in rev-vdW-DF2; 275 to 650 °C in r²SCAN+rVV10; 325 to 650 °C in optB88-vdW, though it's unlimited at a lower temperature. Only thresholds tell the two apart, so it may still rise in step with the dose. In rev-vdW-DF2 at 400 °C a dose converts or removes nearly all of the main solid in the one layer within reach, so with a deeper reach it might go on. Near or below the simulated amounts of F* and Si*, DFT's layers rebuild the face or react, so their saturation is unsure, and a real face may go on reacting.", "rev-vdW-DF2": {"°C": [100, 150, 200, 250, 300, 350, 400], "Mo in a cycle": [2100, 3100, 2000, 1200, 670, 260, 68], "Si in a cycle": [0, 0, 0.22, 4.4, 28, 110, 140], "Mo from the precursor alone": [2100, 3100, 2000, 1200, 660, 260, 58]}, "r²SCAN+rVV10": {"outcomes": {"50 to 100 °C": "no growth of MoSi2", "125 to 250 °C": "unlimited growth, off the film's composition", "275 °C": "self-limited growth, off the film's composition", "300 to 650 °C": "self-limited growth; a dose converts or removes nearly all of the main solid within reach, so the amounts may depend on that assumed depth"}, "°C": [100, 150, 200, 250, 300, 350, 400], "Mo in a cycle": [0.075, 1.7, 11, 14, 2.5, 2.9, 4.2], "Si in a cycle": [0, 0, 0.0073, 0.82, 3.7, 5.8, 8.5], "Mo from the precursor alone": [0.072, 1.7, 11, 13, 0, 0, 0], "at_100_°C_where_the_cycles_give_no_growth": {"left_on_each_nm2": {"F*": 17, "H*": 9.8, "SiF3*": 3.7}, "most_limiting_step": "MoF6* → MoF6(g), in the dose and purge of MoF5. Its barrier on the bare face is 3.16 eV. Made ten times faster both ways, it raises the growth a few cycles later from 0.075 to 0.55, the most of 10 tried that pile up no residue. Over the last 20 of 200 more cycles the mean growth is 0.55 with that haste, and 0.074 without."}}, "optB88-vdW": {"outcomes": {"50 to 275 °C": "unlimited growth, off the film's composition", "300 °C": "unlimited growth, off the film's composition; a dose converts or removes nearly all of the main solid within reach, so the amounts may depend on that assumed depth", "325 to 650 °C": "self-limited growth; a dose converts or removes nearly all of the main solid within reach, so the amounts may depend on that assumed depth"}, "°C": [100, 150, 200, 250, 300, 350, 400], "Mo in a cycle": [160, 760, 640, 310, 4.7, 6.4, 8.5], "Si in a cycle": [0, 0, 0.035, 0.95, 4.0, 13, 17], "Mo from the precursor alone": [160, 760, 640, 310, 2.2, 0.59, 0.44]}, "RPBE": {"outcomes": {"50 to 375 °C": "no growth of MoSi2", "400 to 475 °C": "etching", "500 to 650 °C": "etching; a dose converts or removes nearly all of the main solid within reach, so the amounts may depend on that assumed depth"}, "°C": [100, 150, 200, 250, 300, 350, 400], "Mo in a cycle": [0, 0, 0, 0, 0, -0.038, -0.32], "Si in a cycle": [0, 0, -0.039, 0, 0, -0.077, -0.64], "Mo from the precursor alone": [0, 0, 0, 0, 0, -0.01, "etches all within reach"], "still_changing_in_the_last_cycle": "150 and 250 °C", "where_the_film_loses_almost_only_Si,_which_can't_last": "125 and 175 to 225 °C", "at_375_°C_where_the_cycles_give_no_growth": {"left_on_each_nm2": {"F*": 6.7, "H*": 0.43, "MoF*": 0.27}}}, "rev-vdW-DF2, if every adsorbate crowds every other": {"50 to 600 °C": "unlimited growth, off the film's composition", "625 °C": "etching", "650 °C": "etching; a dose converts or removes nearly all of the main solid within reach, so the amounts may depend on that assumed depth"}, "rev-vdW-DF2, if a metal atom can join or leave the film with one halogen, as at a kink": {"50 to 350 °C": "unlimited growth, off the film's composition", "375 °C": "unlimited growth", "400 to 500 °C": "unlimited growth; a dose converts or removes nearly all of the main solid within reach, so the amounts may depend on that assumed depth", "525 to 650 °C": "self-limited growth; a dose converts or removes nearly all of the main solid within reach, so the amounts may depend on that assumed depth"}}, "one_simulated_cycle": {"about": "Cycle 100 of rev-vdW-DF2's simulation at 50 °C, on each nm². Only the largest amounts are given.", "doses": [{"dose": "MoF5", "gases_given_off_less_taken_up": {"MoF6(g)": 160, "MoF5(g)": -120, "[MoF5]2(g)": -36, "[MoF5]3(g)": -0.33}, "left_after_its_purge": {"F*": 12, "H*": 9.8, "SiF3*": 1.8}, "change_in_solids": {"Mo(s)": 32}}, {"dose": "SiH4", "gases_given_off_less_taken_up": {}, "left_after_its_purge": {"F*": 12, "H*": 9.8, "SiF3*": 1.8}, "change_in_solids": {}}, {"dose": "H2", "gases_given_off_less_taken_up": {}, "left_after_its_purge": {"F*": 12, "H*": 9.8, "SiF3*": 1.8}, "change_in_solids": {}}]}, "simulated_window_up_to_400_°C": {"rev-vdW-DF2": "none", "r²SCAN+rVV10": "300 to 400 °C", "optB88-vdW": "325 to 400 °C", "RPBE": "none", "agreement": "The functionals disagree on whether there is one.", "rev-vdW-DF2, if every adsorbate crowds every other": "none", "rev-vdW-DF2, if a metal atom can join or leave the film with one halogen, as at a kink": "none", "self-limited growth, without the window's other conditions": {"rev-vdW-DF2": "none", "r²SCAN+rVV10": "275 to 400 °C", "optB88-vdW": "325 to 400 °C", "RPBE": "none"}}}